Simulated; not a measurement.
{"formula": "LaCo3Si2", "space_group": "Imma", "property": "orbital make-up of the electronic states", "method": {"name": "r²SCAN, with Löwdin's projections of the states", "program": "our DFT code", "known_error": "In our tests on 61 crystals, our DFT code and VASP agreed within 0.05 eV on a centre and 1 point on a share nine times in ten, but another choice of orbitals often changes a share by 10 to 60% of itself, and typically moves a centre by 0.1 eV, or by 0.3 for an early metal's d and 0.7 for a metal's p."}, "notes": ["Our DFT code projects the states on free atoms' orbitals, made orthogonal by Löwdin's method, and our own script averages over energy, so counts and shares are approximate.", "A shell's centre is the mean energy of the middle 80% of its filled states, over all its element's atoms, and its marks are the means around their 10% and 90% points. Its count includes its share of the bonds, so a formally empty shell has one too.", "Energies are from the Fermi level, and states are counted down to −12 eV, or −17 for La 5d and Si 3p. A shell may have gaps between its marks, so its centre is a mean and needn't be a level. Weight in a distant band can pull a mark far out, and the centre too.", "Densities of states are of both spins, and are converged to about 5%, except beside narrow peaks and in dips. Those at the Fermi level are averaged over about 0.1 eV, so beside a steep edge they take in its tail.", "The rest of the states lies in shells that aren't named, such as most elements' outer s, or in no orbital, as between the atoms. Most metals' empty p shells aren't projected on, so their neighbours' counts and shares take in part of that weight.", "The d shell of La is wide enough to take in part of the neighbours' states, so its weight in the filled states and at the Fermi level can be too high.", "The f shell of La is empty in the free atom, so its count is mixed in from other states, and its weight in the filled states and at the Fermi level depends much on the projection.", "The remaining notes are on the crystal's structure and ground state.", "r²SCAN puts the magnetic metals Cr, Fe and Co too low in energy beside many of their compounds, so one that has been made can seem unstable, most of all where that element is among its competing phases."], "values": {"filled_shells": {"La 5d": {"electrons_per_atom": 2.5, "centre_eV": -2.86, "lower_mark_eV": -8.0, "upper_mark_eV": -0.7}, "La 4f": {"electrons_per_atom": 0.3, "centre_eV": -1.78, "lower_mark_eV": -4.7, "upper_mark_eV": -0.5}, "Co 3d": {"electrons_per_atom": 8.0, "centre_eV": -1.71, "lower_mark_eV": -3.6, "upper_mark_eV": -0.7}, "Si 3p": {"electrons_per_atom": 2.9, "centre_eV": -3.96, "lower_mark_eV": -7.5, "upper_mark_eV": -1.4}}, "states_at_the_fermi_level_per_eV_per_atom": 0.24, "mean_states_per_eV_per_atom_in_ranges_from_the_fermi_level": {"−1.5 to 0 eV": 1.5, "−0.3 to 0 eV": 0.49, "0 to 0.3 eV": 0.14, "0 to 1.5 eV": 0.57}, "shares_at_the_fermi_level_percent": {"Co 3d": 59, "Si 3p": 14, "La 5d": 11, "La 4f": 2, "the rest": 13}, "states_at_the_fermi_level_per_eV_per_atom_of_its_element": {"La 5d": 0.16, "La 4f": 0.03, "Co 3d": 0.28, "Si 3p": 0.1}}, "structure": {"cell": {"a": 6.733, "b": 9.351, "c": 5.373}, "sites": [["La", "4e", 0, 0.25, 0.7097], ["Co", "4c", 0.25, 0.25, 0.25], ["Co", "8f", 0.2823, 0, 0], ["Si", "8h", 0, 0.0779, 0.1992]], "relaxed_in": "r²SCAN", "starting_structure": "a calculated one, made by putting other elements into a structure from the Materials Project or the Crystallography Open Database and relaxing it with the learned potential PET-OMat"}, "ground_state": {"method": "r²SCAN", "program": "our DFT code", "energy_above_hull_meV_per_atom": 37, "magnetic_order": "none"}, "notes_on_the_results": {"notes": ["Within 1.5 eV of the Fermi level the density of states, per eV and atom and averaged over about 0.1 eV, is highest (2.48) at −0.90 eV. It stays above half of that from −2.58 to −0.58 eV, which reaches beyond those 1.5 eV. Within 1.5 eV of the Fermi level it is lowest (0.14) at +0.20 eV."]}, "run_times": {"this_property": ["Our DFT code, r²SCAN single point with density of states (12 atoms, 9×9×9 k-mesh, 16×16×16 k-mesh for the density of states): 85 s on 16 vCPUs (Intel Xeon)."]}}